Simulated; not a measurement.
{"formula": "TaNiAl", "space_group": "Amm2", "property": "magnetic moments under pressure", "method": {"name": "r²SCAN, from cells of slightly less and more volume with the shape and atoms relaxed, at 0 K", "program": "dft", "known_error": "In our tests of r²SCAN on three strongly magnetic metals, the net moment's fall with pressure was within 12% of the measured one in two of them, but three times too small in YFe₂, and in 29 crystals whose d ln m/d ln V was 1 or more, another meta-GGA found no magnetic order in half, and typically differed by a factor of two in the rest."}, "notes": ["The values leave out spin–orbit coupling."], "caution": "The crystal's structure or ground state is in some doubt; see the notes after the results.", "values": {"log_moment_slope_with_log_volume": 4.63, "hydrostatic_bulk_modulus_GPa": 193}, "structure": {"cell": {"a": 7.958, "b": 4.99, "c": 8.407}, "sites": [["Ta", "4c", 0.1784, 0, 0], ["Ta", "4c", 0.3033, 0, 0.3286], ["Ni", "2a", 0, 0, 0.4927], ["Ni", "2b", 0.5, 0, 0.8236], ["Ni", "4d", 0, 0.2407, 0.2496], ["Al", "4c", 0.2374, 0, 0.6701], ["Al", "4e", 0.5, 0.2427, 0.0697]], "relaxed_in": "r²SCAN", "starting_structure": "a calculated one from the Materials Project"}, "ground_state": {"method": "r²SCAN", "program": "dft", "energy_above_hull_meV_per_atom": 34, "magnetic_order": "antiferromagnetic", "kind_of_order_is_decided_in_this_method": false}, "notes_on_the_results": {"notes": ["With 2% less and more volume (steps of 0.02 in ln V), and the shape and atoms relaxed, in the same magnetic order, the pressure changes by +4.05 and −3.69 GPa, which is a bulk modulus of 193 GPa. Each 1% of volume changes a by 0.31%, b by 0.35% and c by 0.34%.", "The integral of the spin density's size, which is 0.21 μB per atom, changes by −8.62% when squeezed and by +9.88% when stretched, so d ln m/d ln V is 4.63.", "The remaining notes are on the crystal's structure and ground state.", "The crystal lies 34 meV per atom above another structure of this formula, one from Alexandria in space group Imma.", "The magnetic order is undecided, since the lowest states are too close to rank with confidence. DFT often gives a metal weak moments that the real one lacks, so this one's may not be real."]}, "run_times": {"this_property": ["r²SCAN relaxation in a fixed cell, 8 runs (24 atoms, 300 k-points, spin-polarised): from 2.1 min (2 steps) to 6.2 min (4 steps) on 16 vCPUs (Intel Xeon), summing to 37 min."]}}